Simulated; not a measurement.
{"property": "XPS core-level shifts at a defect", "host": "zinc-blende ZnS", "formula": "ZnS", "space_group": "F-43m", "defect": "Ag on a site of Zn next to a vacancy of S", "symbol": "Ag_Zn–v_S(-1)", "charge": -1, "series": ["Core-level shifts of Ag in zinc-blende ZnS", "Core-level shifts of the host's atoms around a guest on a site of Zn next to a vacancy of S in zinc-blende ZnS"], "method": "Every value is calculated by DFT, and not measured, in the plane-wave PAW program VASP 6.6.1. The cell has 216 sites, on a lattice from r²SCAN in our DFT code, with one mean-value k-point, a cutoff of 320 eV, a finer grid for the density than usual and the PAW files Ag, S_GW and Zn. The start is the lowest state of this charge in an earlier search of many sites, shapes and spins, in r²SCAN and HSE06. Its relaxation is in the meta-GGA r²SCAN, as a closed shell. That state's bonds, charges and core levels are used to choose at most three atoms, within 5.5 Å of the defect. On that structure, r²SCAN, the screened hybrid HSE06 and the GGA PBEsol give each one's binding energy as the difference of two total energies (ΔSCF), without and with a whole core hole. Its electron leaves the cell, the valence electrons relax, and the atoms and the other core electrons are held. The hole has no spin, and there is no spin–orbit coupling. Such an energy holds a constant of the PAW file, so only its shift is given, from a reference in the same supercell. Our own code aligns each cell with the perfect one by its far atoms' core levels, and takes out the potential of a charged defect's images, as Kumagai and Oba's point charges (Phys. Rev. B 89, 195205) in the crystal's calculated static permittivity. Bader charges are from critic2, with the smooth valence density summed in the whole density's basins, so they can differ from all-electron ones. The warm-ups start from neutral atoms' density, which in a charged cell draws a harmless warning from VASP's mixer (BRMIX).", "definitions": "A positive shift is to a higher binding energy. It's that between two peaks of one sample, with one Fermi level, in the limit of few defects. A defect that moves the Fermi level also moves all the peaks together, which isn't counted. A charged defect's own potential is counted, with no screening by free carriers or by a nearby defect of the other sign. The initial-state part is from the Kohn–Sham core level in the ground state, and the screening part is the rest, which is negative where the electrons screen the hole better than at the reference. The final state is the one that an SCF with a closed shell reached, and there are no satellites, widths or intensities. Few atoms lie beside a dilute defect, so a shift doesn't show that its peak could be seen. A small v is a vacancy.", "lab_check": "This method missed its lab check, whose mark was a mean miss of 25%. On 36 shifts of a host's atom with one or two known bonds changed, r²SCAN's mean miss was 0.63 eV, or 56% of the measured shifts' mean size (59% in HSE06 and 52% in PBEsol). Of the 34 that were measured at 0.3 eV or more, it gave 33 the right sign and 1 almost no shift, but it gave the smaller shift of Si–H in silicon the wrong sign. All are lines of O, C, Si, Ge or As, so no metal's line was checked, and none was measured at a lone defect in a bulk crystal. They are of the same bond at a surface, at an interface or in a film, where its strain, screening and charge differ. Our shift was too large in 13 of the 14 where our defect was charged (mostly O–H), and too small in 15 of the 22 where it was neutral. On 6 shifts between two forms of a guest, mostly in heavily doped or implanted samples, r²SCAN's mean miss was 2.55 eV (89%), with every sign right. Most of that miss is from two shifts in SiO₂ between forms of opposite charge, which it made about 2.5 times too large.", "known_error": "In our tests in r²SCAN, a cell about twice as large moved 35 shifts at 16 charged defects by a mean 0.02 eV (1.5% of their mean size) and at most 0.08, and 12 shifts at 6 neutral ones by a mean 0.04 eV (6%) and at most 0.15, at a deep defect in silicon. A cutoff of 600 eV with harder PAW files for the light elements moved 20 shifts by a mean 0.01 eV (0.7%). Like atoms' core levels in the perfect cells differ by up to 0.04 eV, and mostly by under 0.01, so a shift of under 0.1 eV means little. Searching 61 defects again, with three times the random moves, found a lower state at 7 of their 183 stable charges (4%).", "notes": ["In our tests on a few gas molecules, the frozen core of this PAW file for S made S 2p shifts about 6% larger than all-electron ΔSCF's in PySCF."], "lines": [{"line": "Ag 3d", "atom": "Ag1", "which": "the defect's own Ag", "neighbours_in_r²SCAN": "3 Zn at 2.66 Å and 3 S at 2.75 Å", "Bader_charge_in_r²SCAN_e": 0.04, "against": "the line of Ag_Zn(-1) in the same crystal", "shift_eV": {"r²SCAN": 1.29, "HSE06": 1.28, "PBEsol": 1.12}, "agreement_between_methods": "The three methods agree on the sign. They span 0.17 eV, or 14% of their mean size.", "parts_in_r²SCAN_eV": {"initial_state": 1.58, "screening": -0.29}, "alignment_and_images_included_in_r²SCAN_eV": -0.03, "reference_sites_in_r²SCAN": [{"neighbours": "4 S at 2.49 Å", "Bader_charge_e": 0.37}]}, {"line": "Zn 2p", "atom": "Zn2", "which": "the Zn whose bonds the defect changes most, or one of several such, which is on or near a site of its own, 2.0 Å from the nearest part of the defect", "neighbours_in_r²SCAN": "3 S at 2.40 Å and 1 Ag at 2.66 Å", "Bader_charge_in_r²SCAN_e": 0.77, "against": "the line of Zn in the perfect crystal", "shift_eV": {"r²SCAN": -0.34, "HSE06": -0.3, "PBEsol": -0.36}, "agreement_between_methods": "The three methods agree on the sign. They span 0.06 eV, or 18% of their mean size.", "parts_in_r²SCAN_eV": {"initial_state": -0.22, "screening": -0.12}, "alignment_and_images_included_in_r²SCAN_eV": -0.29, "reference_sites_in_r²SCAN": [{"neighbours": "4 S at 2.33 Å", "Bader_charge_e": 0.94}]}, {"line": "S 2p", "atom": "S6", "which": "the S whose bonds the defect changes most, or one of several such, which is on or near a site of its own, 2.2 Å from the nearest part of the defect", "neighbours_in_r²SCAN": "3 Zn at 2.29 to 2.31 Å and 1 Ag at 2.75 Å", "Bader_charge_in_r²SCAN_e": -0.92, "against": "the line of S in the perfect crystal", "shift_eV": {"r²SCAN": -0.87, "HSE06": -0.89, "PBEsol": -0.81}, "agreement_between_methods": "The three methods agree on the sign. They span 0.08 eV, or 9% of their mean size.", "parts_in_r²SCAN_eV": {"initial_state": -0.8, "screening": -0.07}, "alignment_and_images_included_in_r²SCAN_eV": -0.29, "reference_sites_in_r²SCAN": [{"neighbours": "4 Zn at 2.33 Å", "Bader_charge_e": -0.94}]}], "structure_in_r²SCAN": {"shape": "One Ag lies between the sites, with 3 Zn at 2.66 Å and 3 S at 2.75 Å. A 4-fold site of S is empty, 1.27 Å from the Ag. A 4-fold site of Zn is empty, 1.06 Å from the Ag. The two empty sites are 2.33 Å apart.", "largest_force_eV_per_Å": 0.02, "nearest_and_most_shifted_atoms": {"columns": "atom, x, y and z (Å from the defect's middle), Bader charge (e), and initial-state shift (eV; Ag 3d, S 2p and Zn 2p) from its own site in the perfect crystal, or for one of the defect's own atoms from its reference", "rows": ["Ag1 0.039 0.039 -0.040 +0.04 +1.58", "Zn2 0.463 -1.816 1.816 +0.77 -0.22", "Zn3 -1.816 0.463 1.816 +0.77 -0.22", "Zn4 -1.816 -1.816 -0.463 +0.77 -0.22", "S5 1.915 1.915 0.684 -0.92 -0.80", "S6 -0.684 1.916 -1.915 -0.92 -0.80", "S7 1.916 -0.684 -1.915 -0.92 -0.80", "Zn8 3.264 3.264 -0.615 +0.94 -0.43", "Zn9 0.615 3.264 -3.264 +0.94 -0.43", "Zn10 3.264 0.615 -3.264 +0.94 -0.43", "S11 -3.313 -0.673 3.313 -0.94 -0.29", "S12 -0.673 -3.313 3.313 -0.94 -0.29", "S13 -3.313 -3.313 0.673 -0.94 -0.29", "S14 1.948 -3.332 0.703 -0.94 -0.37", "S15 1.948 -0.703 3.332 -0.94 -0.37", "S16 -0.702 1.948 3.332 -0.94 -0.37", "Zn17 0.684 3.309 2.022 +0.93 -0.48", "Zn18 3.309 0.684 2.022 +0.93 -0.48", "Zn19 3.309 -2.022 -0.684 +0.93 -0.48", "Zn20 -2.022 0.684 -3.309 +0.93 -0.48", "Zn21 0.684 -2.022 -3.309 +0.93 -0.48"]}, "references": {"Ag_Zn(-1)": "One Ag lies on a 4-fold site of Zn, with 4 S at 2.49 Å."}, "primitive_cell_Å": ["2.6951 -2.6951 0.0000", "-2.6951 0.0000 -2.6951", "2.6951 2.6951 0.0000"], "supercell_matrix": [[-3, 0, 3], [-3, 0, -3], [-3, -6, -3]], "nearest_image_Å": 16.2}, "run_times": ["r²SCAN relaxation in VASP, with core levels and a triplet's single point, 2 runs (215 to 216 atoms): 1,260 to 6,046 s each on 16 vCPUs (AMD EPYC, Intel Xeon).", "r²SCAN relaxation of the perfect cell in VASP, with core levels (216 atoms): 794 s on 16 vCPUs (Intel Xeon).", "r²SCAN single point in VASP, and its Bader charges in critic2, 3 runs (215 to 216 atoms): 1,132 to 1,267 s each on 16 vCPUs (AMD EPYC, Intel Xeon).", "r²SCAN single points without a core hole and with each, in VASP, from a semilocal warm-up, 4 runs (215 to 216 atoms): 1,325 to 3,239 s each on 16 vCPUs (AMD EPYC).", "HSE06 single point without a core hole, in VASP, from a semilocal warm-up, 3 runs (215 to 216 atoms): 2,933 to 4,058 s each on 16 vCPUs (AMD EPYC, Intel Xeon).", "HSE06 single point with a core hole, in VASP, from a semilocal warm-up, 6 runs (215 to 216 atoms): 3,314 to 4,342 s each on 16 vCPUs (AMD EPYC, Intel Xeon).", "PBEsol single points without a core hole and with each, in VASP, from a semilocal warm-up, 4 runs (215 to 216 atoms): 1,078 to 1,755 s each on 16 vCPUs (AMD EPYC, Intel Xeon).", "PBEsol single point without a core hole, in VASP, from a semilocal warm-up (216 atoms): 475 s on 16 vCPUs (AMD EPYC)."]}